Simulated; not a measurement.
{"formula": "NaPbBr2Cl", "space_group": "Cmcm", "property": "band gap", "method": {"name": "HSE06, without phonons or spin–orbit coupling, but for the values that name the coupling", "program": "dft", "known_error": "In our tests on 56 compounds of Tl, Pb or Bi, HSE06 without spin–orbit coupling missed the measured gap by 0.5 eV on average, and was usually too wide."}, "notes": ["HSE06's band edges were sought on its k-mesh, at points where the ground state's bands lie at or near their edges, and where its own levels pointed to a narrower gap. So a place that symmetry doesn't fix is usually taken from those bands, and is only rough.", "The change that spin–orbit coupling makes to the gap is from HSE06 made self-consistent with it.", "If this is a halide perovskite, its gap with the coupling is far too narrow: in our tests by 0.5 eV with germanium, and in static cubic cells by 1.1 to 2.1 with tin and 1.5 with lead.", "Coordinates of k are in the reciprocal axes of the conventional cell."], "structure": {"cell": {"a": 4.189, "b": 13.649, "c": 9.604}, "sites": [["Na", "4a", 0, 0, 0], ["Pb", "4c", 0, 0.2643, 0.25], ["Br", "8f", 0, 0.3549, 0.5606], ["Cl", "4c", 0, 0.9097, 0.25]], "relaxed_in": "r²SCAN+rVV10", "starting_structure": "a calculated one from the Alexandria database"}, "values": {"band_gap_eV": 4.23, "gap_type": "indirect", "valence_top_at": "near k = (0, 0.5, 0.5)", "conduction_bottom_at": "zone-boundary point k = (0, 1, 0)", "least_direct_gap_eV": 4.41, "least_direct_gap_at": "zone-boundary point k = (0, 1, 0)", "band_gap_with_spin_orbit_eV": 3.64, "least_direct_gap_with_spin_orbit_eV": 3.85}, "ground_state": {"method": "r²SCAN+rVV10", "program": "dft", "energy_above_hull_meV_per_atom": 12, "band_gap_eV": 3.68, "band_gap_with_spin_orbit_eV": 3.1, "magnetic_order": "none"}, "run_times": {"this_property": ["HSE06 single point with band energies, 3 runs (10 atoms): from 12 s (24 k-points, bands at 1 k-point) to 15 s (20 k-points, bands at 1 k-point) on 16 vCPUs (Intel Xeon), summing to 41 s.", "HSE06+SOC single point with band energies (10 atoms, 20 k-points, bands at 1 k-point): 73 s on 16 vCPUs (Intel Xeon).", "Together these used 30 vCPU-minutes."]}}